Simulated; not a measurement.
{"formula": "Pt3Al2", "space_group": "P-3m1", "property": "plasma frequency and Fermi velocity", "method": {"name": "r²SCAN", "program": "The DFT code and BoltzTraP2 26.3.1", "known_error": "In our tests on 28 metals, its plasma frequencies missed the measured ones by 13% in the median and were mostly too high, most of all in the magnets Fe and FeSn, at 1.7 and 2.6 times the measured."}, "notes": ["BoltzTraP2 interpolated the bands from 724 irreducible k-points. The sums over the Fermi surface are at 300 K, without spin–orbit coupling. The plasma frequency is Drude's, unscreened. All electrons are taken to have one mean free path λ, which isn't calculated. Correlations that make electrons heavier are left out."], "caution": "The crystal's structure or ground state is in some doubt; see the notes after the results.", "values": {"plasma_frequency_eV": 6.3, "rms_fermi_velocity_1e5_m_per_s": 5.9, "resistivity_times_mean_free_path_1e-16_ohm_m2": 9.63, "lowest_plasma_frequency_eV": 6.18, "highest_plasma_frequency_eV": 6.35, "resistivity_times_mean_free_path_along_best_axis_1e-16_ohm_m2": 9.28, "resistivity_times_mean_free_path_along_worst_axis_1e-16_ohm_m2": 10.4}, "structure": {"cell": {"a": 4.155, "c": 5.182}, "sites": [["Pt", "1a", 0, 0, 0], ["Pt", "2d", "1/3", "2/3", 0.3316], ["Al", "2d", "1/3", "2/3", 0.8163]], "relaxed_in": "r²SCAN", "starting_structure": "a calculated one from the Alexandria database"}, "ground_state": {"method": "r²SCAN", "program": "dft", "energy_above_hull_meV_per_atom": 70, "magnetic_order": "none"}, "notes_on_the_results": {"notes": ["The plasma frequency is 6.35 eV in the ab plane and 6.18 along c, with a root mean square of 6.30. On their own k-mesh, these sums have 0.68 states per eV and atom at the Fermi level.", "The resistivity times λ is 9.28 × 10⁻¹⁶ Ω m² in the ab plane and 10.4 along c, with a harmonic mean of 9.63.", "The remaining notes are on the crystal's structure and ground state.", "Another structure of this formula, one built by analogy with a form of Pt₃In₂, in space group P6_3/mmc, lies 7 meV per atom below the crystal."]}, "run_times": {"this_property": ["r²SCAN single point with band energies, 4 runs (5 atoms, 800 k-points): from 11 s (bands at 101 k-points) to 15 s (bands at 320 k-points) on 4 vCPUs, summing to 51 s.", "r²SCAN single point with band energies (5 atoms, 800 k-points, bands at 724 k-points): 7 s on 16 vCPUs (Intel Xeon).", "BoltzTraP2, band interpolation and Boltzmann transport, 3 runs (5 atoms): from 5 s (3 bands, 101 irreducible k-points) to 8 s (4 bands, 724 irreducible k-points) on 4 vCPUs (AMD EPYC), summing to 19 s.", "Together these used 6.5 vCPU-minutes."]}}